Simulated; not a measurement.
{"formula": "BaYAgTe2Se", "space_group": "Cmcm", "property": "effective masses", "method": {"name": "r²SCAN+rVV10 without spin–orbit coupling or phonons, as the bare bands' conductivity masses, averaged over each edge's carriers at 300 K", "program": "The DFT code and BoltzTraP2 26.3.1", "known_error": "In our tests against HSE06 with spin–orbit coupling, r²SCAN's mean masses were 8% off for the electrons of 12 semiconductors and 13% off for the holes of nine, which were mostly too light."}, "notes": ["A carrier's mass is the harmonic mean over directions.", "The distance to the next band is the least at one k-point, among the states within 0.1 eV of the edge.", "Spin–orbit coupling on its heavy atoms can change the masses markedly.", "Coordinates of k are in the reciprocal axes of the conventional cell.", "The remaining notes are on the crystal's structure and ground state.", "r²SCAN+rVV10 puts Cu's and Ag's filled d levels too high, so such a compound's gap is typically 0.6 to 1.1 eV too narrow, and can close.", "With spin–orbit coupling a gap in r²SCAN+rVV10 is usually too narrow, so it needn't be nearer the real one than the gap without."], "values": {"electron_mass_mₑ": 0.53, "electron_masses_by_direction_mₑ": {"along a": 0.33, "along b": 0.69, "along c": 0.89}, "electron_density_of_states_mass_mₑ": 0.57, "effective_density_of_conduction_states_at_300_K_per_cm3": 1.1e+19, "conduction_bottom_at": "zone-boundary point k = (0, 1, 0)", "distance_to_the_next_conduction_band_eV": 0.33, "hole_mass_mₑ": 0.5, "hole_masses_by_direction_mₑ": {"along a": 0.29, "along b": 0.61, "along c": 1.2}, "hole_density_of_states_mass_mₑ": 0.56, "effective_density_of_valence_states_at_300_K_per_cm3": 1e+19, "valence_top_at": "Γ", "distance_to_the_next_valence_band_eV": 0.03}, "structure": {"cell": {"a": 4.451, "b": 14.774, "c": 10.949}, "sites": [["Ag", "4c", 0, 0.4733, 0.25], ["Ba", "4c", 0, 0.7381, 0.25], ["Y", "4a", 0, 0, 0], ["Te", "8f", 0, 0.3583, 0.0508], ["Se", "4c", 0, 0.0732, 0.25]], "relaxed_in": "r²SCAN+rVV10", "starting_structure": "a calculated one from the Open Quantum Materials Database"}, "ground_state": {"method": "r²SCAN+rVV10", "program": "dft", "energy_above_hull_meV_per_atom": 8, "magnetic_order": "none"}, "run_times": {"this_property": ["r²SCAN+rVV10 single point with band energies, 6 runs (12 atoms, 45 k-points): from 10 s (bands at 40 k-points) to 28 s (bands at 320 k-points) on 16 vCPUs (AMD EPYC), summing to 2.0 min.", "BoltzTraP2, band interpolation and Boltzmann transport (12 atoms, 6 bands, 491 irreducible k-points): 16 s on 4 vCPUs (AMD EPYC).", "Together these used 34 vCPU-minutes."]}}